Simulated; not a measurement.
{"formula": "Cs4Au6S5", "space_group": "P31m", "property": "refractive index and optical absorption", "method": {"name": "r²SCAN+rVV10 by independent particles, moved to HSE06's gap, without excitons, local fields, phonons or spin–orbit coupling", "program": "dft", "known_error": "In our tests on 54 crystals with direct gaps over 1.2 eV, it missed the refractive index measured below the gap by 3% on average, while Abbe numbers were about a quarter too high, and absorption near the edge was often only half the measured."}, "notes": ["If p, d or f levels of Au form a band edge, spin–orbit coupling mixes them, which can brighten a weak or forbidden transition, though not one that parity forbids.", "The onsets share the error of HSE06's gap. In our tests on 150 semiconductors to which it gave 1 to 4 eV, HSE06 missed the measured gap by 0.3 eV on average, and was up to about 1 eV too narrow in ionic ones.", "Coordinates of k are in the reciprocal axes of the conventional cell.", "The remaining notes are on the crystal's structure and ground state.", "The gap in r²SCAN+rVV10 is typically 20 to 30% too narrow, by our tests.", "With spin–orbit coupling a gap in r²SCAN+rVV10 is usually too narrow, so it needn't be nearer the real one than the gap without."], "caution": "Some of these results are doubtful; see the notes after them.", "values": {"refractive_index_at_long_wavelengths": 2.19, "electronic_permittivity": 4.81, "refractive_index_at_589_nm": 2.3, "refractive_index_at_589_nm_by_polarisation": {"across c": 2.37, "along c": 2.18}, "birefringence_at_long_wavelengths": 0.154, "birefringence_at_589_nm": 0.187, "abbe_number": 14, "onset_of_direct_absorption_at_1_per_μm_eV": 3.28, "onset_above_band_gap_eV": 0.16, "onset_of_direct_absorption_at_10_per_μm_eV": 3.86, "direct_absorption_at_589_nm_per_μm": 0, "efficiency_of_an_ideal_solar_cell_0.5_μm_thick_by_direct_absorption_percent": 2.3}, "structure": {"cell": {"a": 10.245, "c": 5.195}, "sites": [["Cs", "1a", 0, 0, 0], ["Cs", "3c", 0.3987, 0, 0.2852], ["Au", "6d", 0.1703, 0.7166, 0.7622], ["S", "2b", "1/3", "2/3", 0.9953], ["S", "3c", 0.7509, 0, 0.5215]], "relaxed_in": "r²SCAN+rVV10", "starting_structure": "a measured one from the Crystallography Open Database"}, "ground_state": {"method": "r²SCAN+rVV10", "program": "dft", "energy_above_hull_meV_per_atom": 0, "magnetic_order": "none"}, "notes_on_the_results": {"notes": ["Every transition is moved up by 0.64 eV, which makes the least direct gap 3.16 eV, as in HSE06. The band gap in HSE06 is 3.12 eV, and without phonons nothing is absorbed between the two.", "The transition across r²SCAN+rVV10's least direct gap, at a point near k = (0.32, 0.32, 0.03), is weak: its Kane energy 2|p|²/m is 0.13 eV, as a mean over polarisations (0.20 across c and 0.00 along c). That is summed over the 2 transitions within about 0.03 eV of the lowest. The first transition at that point whose mean Kane energy is 1 eV or more lies 0.56 eV higher.", "The polarisations' onsets lie close together: their spread, from where one reaches 1 per μm to where all do, is 0.08 eV.", "Up to 10 eV, the mean ε₂, smoothed, has peaks of 6.4 at 4.7 eV, 7.2 at 5.6 eV and 6.9 at 6.3 eV.", "Sunlight (AM1.5G) offers 1.3 mA/cm² above the band gap of 3.12 eV, of which a film 500 nm thick on a mirror, with no reflection at its front, absorbs 0.9. With only the radiative loss of a perfect absorber with that gap, a film's efficiency would be 2.3%.", "Spin–orbit coupling, which is left out, narrows the least direct gap by 0.10 eV, and may move the onsets by as much."]}, "run_times": {"this_property": ["HSE06 single point with band energies (15 atoms, 24 k-points, bands at 2 k-points): 77 s on 16 vCPUs (Intel Xeon).", "r²SCAN+rVV10 single point with independent-particle optics, 2 runs (15 atoms, 54 k-points): 81 s (1 k-point for the optics, 34 empty bands) and 21 min (82 empty bands) on 4 vCPUs (AMD EPYC).", "Together these used 1.8 vCPU-hours."]}}